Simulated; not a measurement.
{"formula": "Sc3Ni8Cu", "space_group": "R3m", "property": "electric field gradients and quadrupole couplings", "method": {"name": "r²SCAN", "program": "our DFT code", "known_error": "In our tests on 74 crystals, 83 quadrupole couplings of various elements lay typically 10% from the measured ones, and within 25% four times in five, though small ones can be far off."}, "notes": ["The gradients are for atoms at rest. Vzz is the tensor's principal value of largest size. A coupling is the size of eQVzz/h, for the isotope's tabulated quadrupole moment Q (Stone, IAEA, INDC(NDS)-0833, 2021). A site's number counts its element's sites in the structure's order.", "The gradient at Ni1, Ni2, Ni3 and Ni4 is less sure than the known error says. In our repeats of gradients over 0.3 × 10²¹ V/m² that passed our other checks, our DFT code's and VASP's sizes differed by over a quarter at 17 of 48 sites of Ni and 12 of 44 of Ir, against 4% of all others."], "values": {"sites": {"Sc1": {"Vzz_1e21_V_per_m2": 0.51, "asymmetry": 0.0, "isotope": "45Sc", "quadrupole_coupling_size_MHz": 2.7, "highest_NQR_line_MHz": 0.579}, "Sc2": {"Vzz_1e21_V_per_m2": -0.14, "asymmetry": 0.0, "isotope": "45Sc", "quadrupole_coupling_size_MHz": 0.719, "highest_NQR_line_MHz": 0.154}, "Sc3": {"Vzz_1e21_V_per_m2": 0.76, "asymmetry": 0.0, "isotope": "45Sc", "quadrupole_coupling_size_MHz": 4.04, "highest_NQR_line_MHz": 0.865}, "Ni1": {"Vzz_1e21_V_per_m2": -1.09, "asymmetry": 0.0, "isotope": "61Ni", "quadrupole_coupling_size_MHz": 4.27, "highest_NQR_line_MHz": 2.13}, "Ni2": {"Vzz_1e21_V_per_m2": -3.69, "asymmetry": 0.0, "isotope": "61Ni", "quadrupole_coupling_size_MHz": 14.4, "highest_NQR_line_MHz": 7.22}, "Ni3": {"Vzz_1e21_V_per_m2": -3.43, "asymmetry": 0.6, "isotope": "61Ni", "quadrupole_coupling_size_MHz": 13.4, "highest_NQR_line_MHz": 7.12}, "Ni4": {"Vzz_1e21_V_per_m2": -2.99, "asymmetry": 0.53, "isotope": "61Ni", "quadrupole_coupling_size_MHz": 11.7, "highest_NQR_line_MHz": 6.12}, "Cu": {"Vzz_1e21_V_per_m2": -0.01}}}, "structure": {"cell": {"a": 4.77, "c": 23.455}, "sites": [["Sc", "3a", 0, 0, 0], ["Sc", "3a", 0, 0, 0.1302], ["Sc", "3a", 0, 0, 0.5164], ["Ni", "3a", 0, 0, 0.3189], ["Ni", "3a", 0, 0, 0.8189], ["Ni", "9b", 0.1675, 0.8325, 0.402], ["Ni", "9b", 0.1681, 0.8319, 0.9027], ["Cu", "3a", 0, 0, 0.6355]], "relaxed_in": "r²SCAN", "starting_structure": "a calculated one from the Alexandria database"}, "ground_state": {"method": "r²SCAN", "program": "our DFT code", "energy_above_hull_meV_per_atom": 0, "magnetic_order": "none"}, "notes_on_the_results": {"notes": ["By Löwdin's projections, Cu's d orbitals hold 9.75 electrons, and dxy + dx²−y² − (dxz + dyz)/2 − dz² is 0.00, with z along the axis of Vzz. These counts move charge from anions to cations, so they compare only between sites with like neighbours, and to about 0.03 electron. A positive imbalance makes Vzz more positive, but uneven p orbitals, which aren't counted, often outweigh it.", "At Sc1, Sc2, Sc3, Ni1, Ni2, Ni3 and Ni4, a coarser mesh of k-points may change the gradient by up to a quarter, or by 0.04 × 10²¹ V/m² where it is small.", "At Cu the asymmetry comes out as 0.00, with Vzz along c (towards a neighbouring Sc), and 63Cu's coupling and highest NQR line as 0.078 and 0.039 MHz. Only Vzz is given as a value, and it shows only that the gradient is near zero, since in a metal so small a one may be mostly the k-mesh's noise."]}, "run_times": {"this_property": ["Our DFT code, r²SCAN single point with electric field gradients (12 atoms, 1,323 k-points): 33 s on 16 vCPUs (AMD EPYC).", "Our DFT code, r²SCAN single point with electric field gradients (12 atoms, 784 k-points): 79 s on 4 vCPUs (AMD EPYC).", "Our DFT code, r²SCAN single point (12 atoms, 784 k-points): 1.7 min on 4 vCPUs (AMD EPYC).", "Together these used 21 vCPU-minutes."]}}